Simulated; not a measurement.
{"fragment": "Ta(CH3C(CH2)(CH3)N)", "formula": "TaC4H8N", "face": "ε-TaN(10-11)", "about": "Part of a network of reactions for the thermal atomic layer deposition of TaN on itself. The slab was cut from the crystal at rev-vdW-DF2's lattice (a = 5.210, c = 2.913 Å), and is 9.2 Å thick, with its lowest 58% of atoms held and N outermost. In rev-vdW-DF2 it had the lowest surface energy of 12 endings with the film's own formula, of 4 low-index faces that aren't polar, each in its smallest cell. In rev-vdW-DF2's tests of this slab with Cl, CO and an adatom, a finer k-mesh than the energies' moved an energy of adsorption by up to 0.02 eV (0.7%), a wider cell (where the site was the same) by 0.006 eV (0.3%), and more held layers by 0.03 eV (1.1%), where the percentages are of those energies' mean size. Vibrations are taken on a rigid slab, so by the reduced mass the stretch of a bond to one of its N, other than H's, can be a quarter or more too low. The film is taken to be this form of the crystal, though it may grow in another, or be amorphous.", "method": "Plane-wave PAW DFT. rev-vdW-DF2 made the structures and vibrations, from starts that learned potentials proposed, and r²SCAN+rVV10, optB88-vdW and RPBE are single points on those structures. optB88-vdW is close kin to rev-vdW-DF2, so their agreement shows little, and RPBE has no dispersion, so it binds large fragments too weakly. A star marks what is adsorbed. Each fragment is alone in its cell on a clean face, where a film that grows is crowded and rough. Energies are electronic, with no zero-point energy unless they say so. The slab is Ta48N48, with its lowest 56 atoms held, in a cell of 1.12 nm² by 27.5 Å, with a dipole correction. Its k-mesh is 2×2 shifted for structures and 3×3 shifted for energies, which are extrapolated from a Gaussian smearing of 0.2 eV. Each energy had a search for lower electronic states. rev-vdW-DF2's also tested for a magnet, and the other methods have spin only where it found one. Free molecules and solids were relaxed in rev-vdW-DF2 too, in cells and meshes of their own, and each method has one cutoff for them and the slab. Atoms count as bonded within 1.22 times the sum of their covalent radii plus 0.1 Å, and hollows of different stacking aren't told apart. Wavenumbers are with the slab held still, so by the reduced mass the stretch of a bond to one of its atoms is too low, by up to about half where that atom is much the lighter.", "search": "The learned potential PET-MAD relaxed 112 starts, which were made by docking it at random sites. It then tried 96 changes to the lowest. Another learned potential relaxed 144 more starts. DFT relaxed 4 of the proposed structures.", "known_errors": ["Against 9 binding energies of H, O and small molecules on Ru, Rh and Ir, derived from measurements, the mean absolute error was 0.33 eV (29% of the mean size) in rev-vdW-DF2, 0.49 (43%) in r²SCAN+rVV10, 0.33 (29%) in optB88-vdW and 0.29 (25%) in RPBE. In rev-vdW-DF2, all of them were too strong. RPBE's error is mostly that of NH₃ and two alkanes, which it binds too weakly or not at all. In rev-vdW-DF2, 7 differences between them of over 0.2 eV (0.61 on average) were 25% off, and 100% had the right sign. So rev-vdW-DF2 missed our pass mark (0.2 eV and 25%, with differences under 50% off and 85% right in sign). Trends between faces are barely tested. No measured case had a halogen, a precursor or a large ligand, or was on Mo or a compound.", "In all 26 whole reactions that were checked against tabulated enthalpies (of metal halides, carbonyls and RuO₄), all four methods put the way from the gaseous precursor to the film too far uphill, by a mean 1.6 to 1.9 eV a molecule (47% to 57% of the mean size). Their spread doesn't show this error, and how it's shared among the steps is unknown.", "A random 75 early fragments were searched again, about three times as hard and from another seed. In rev-vdW-DF2 that found a state over 0.1 eV lower (3% of a mean formation energy) in 6 of them, by at most 0.8 eV. The larger ones among them had had about 50 to 65 starts on PET-MAD, where later ones have 112."], "first_starts_that_became_something_else_on_PET-MAD": {"Ta(cyclo[C(CH3)2CH2N])*": 12}, "formation_energy_eV": {"reaction": "Ta(solid) + 4 CH4(g) + NH3(g) → Ta(CH3C(CH2)(CH3)N)* + 5.5 H2(g)", "rev-vdW-DF2": 1.89, "r²SCAN+rVV10": 2.18, "optB88-vdW": 1.72, "RPBE": 3.84, "range": "2.12 eV, 88% of their mean size (0.46 eV without RPBE)", "signs": "agree"}, "in_rev-vdW-DF2": {"bonded": "Ta to 2 N and 4 Ta; C to 2 Ta; H to 1 Ta; N to 1 Ta", "bonds_to_the_slab_Å": {"Ta1–N(s)": [1.98, 2.11], "Ta1–Ta(s)": [2.76, 2.89, 3.07, 3.2], "C2–Ta(s)": [2.33, 2.54], "H3–Ta(s)": [2.16], "N14–Ta(s)": [2.25]}, "own_bonds_Å": {"C2–C5": 1.57, "C5–C6": 1.53, "C5–C10": 1.54, "Ta1–N14": 1.93, "C5–N14": 1.46}, "bader_charge_e": -0.06, "bader_charges_e": {"Ta1": 1.33, "C2": -0.49, "C5": 0.39, "C6": 0.02, "C10": 0.03, "N14": -1.29}, "work_function_eV": {"clean": 4.28, "with_it": 3.73}, "d_band_centre_of_the_bonded_atoms_when_clean_eV": 0.92, "largest_move_of_a_slab_atom_Å": 0.31, "wavenumbers_cm-1": "67 96 128 153 172 185 198 216 270 287 318 365 398 492 530 572 604 794 905 922 985 1030 1053 1114 1157 1179 1239 1334 1335 1358 1422 1430 1436 1452 2642 2929 2933 2971 2998 3005 3016 3018", "poses_and_their_eV_above_it_on_the_structures_mesh": [["Ta to 2 N and 4 Ta; C to 2 Ta; H to 1 Ta; N to 1 Ta", 0.0], ["Ta to 2 N and 4 Ta; N to 2 Ta", 0.22], ["Ta to 2 N and 4 Ta; N to 1 Ta", 0.26]], "structure_Å": "Ta1 0.00 0.00 0.91; C2 1.33 4.09 1.26; H3 2.28 4.61 1.60; H4 0.51 4.79 1.46; C5 1.20 2.85 2.20; C6 2.55 2.48 2.83; H7 3.30 2.29 2.06; H8 2.44 1.58 3.45; H9 2.90 3.31 3.48; C10 0.16 3.14 3.29; H11 0.48 4.01 3.90; H12 -0.81 3.38 2.84; H13 0.05 2.27 3.96; N14 0.73 1.71 1.42; Ta(s) -1.67 0.02 -1.29; Ta(s) 0.36 2.64 -0.60; Ta(s) 0.30 -2.64 -0.87; N(s) 0.41 0.57 -0.94; Ta(s) 2.52 -0.09 -0.50; N(s) -1.18 -1.58 0.16; Ta(s) 2.50 5.07 -0.50"}, "run_times": ["a search for a fragment's poses with the learned potential PET-MAD (110 atoms): 1,391 s on 16 vCPUs (Intel Xeon).", "relaxations with a learned potential, and not DFT (110 atoms): 16 s on one shared H100.", "rev-vdW-DF2 relaxation of a slab, 5 runs (96 to 110 atoms): 72 to 1,146 s each on 16 vCPUs (AMD EPYC, Intel Xeon).", "rev-vdW-DF2 single point on a slab, with a search for lower electronic states, 2 runs (96 atoms): 88 to 674 s each on 16 vCPUs (AMD EPYC, Intel Xeon).", "r²SCAN+rVV10 single point on a slab, with a search for lower electronic states, 2 runs (96 to 110 atoms): 264 to 280 s each on 16 vCPUs (AMD EPYC).", "optB88-vdW single point on a slab, with a search for lower electronic states, 2 runs (96 to 110 atoms): 127 to 137 s each on 16 vCPUs (AMD EPYC, Intel Xeon).", "RPBE single point on a slab, with a search for lower electronic states, 2 runs (96 to 110 atoms): 103 to 232 s each on 16 vCPUs (Intel Xeon).", "a run of the DFT code that needed more memory (110 atoms): 646 s on 16 vCPUs (AMD EPYC).", "rev-vdW-DF2 single point on a slab, with a search for lower electronic states (110 atoms): 652 s on 32 vCPUs (Intel Xeon).", "rev-vdW-DF2 force constants of an adsorbate by finite differences in the DFT code, 3 runs (110 atoms): 684 to 1,948 s each on 16 vCPUs (AMD EPYC, Intel Xeon)."]}